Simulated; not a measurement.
{"formula": "AgAlSe2", "space_group": "I-42d", "property": "an insulator's band gap by Slater's half-occupation idea, a semilocal stand-in for GW", "method": {"name": "the DFT-1/2 method, starting from the crystal as relaxed in r²SCAN", "program": "VASP 6.6.1; Quantum ESPRESSO 7.5 for the free atoms' tabulated potentials", "run_in": "PBEsol-1/2", "in_general": "Ferreira, Marques and Teles's method (2008) adds to PBEsol the change in an atom's potential on losing half an electron, cut off to give the widest gap. It is self-consistent, without spin–orbit coupling. Against Tran and Blaha's measured gaps (2017), ours average 0.3 eV too wide for 32 semiconductors (at worst 1.0), and too narrow for five wide-gap oxides (0.5), seven wide-gap halides (1.0), and copper(I) oxide and halides (0.9). Quantum ESPRESSO's atomic code gives that change in the potential, and VASP the levels. Our own scripts trim the change, add it to the PAW data, choose the shells and radii, and find the band edges.", "caveats": ["Its base functional and its rule for d shells were kept here partly because the alternatives overshot measured gaps further, and this crystal may have been among those compared."]}, "structure": {"cell": {"a": 6, "c": 10.939}, "sites": [["Ag", "4a", 0, 0, 0], ["Al", "4b", 0, 0, 0.5], ["Se", "8d", 0.2876, 0.25, 0.125]], "relaxed_in": "r²SCAN", "starting_structure": "a measured one from the Crystallography Open Database"}, "values": {"band_gap_in_PBEsol-1/2_in_eV": 2.68, "excess_of_the_least_direct_gap_over_the_band_gap_in_PBEsol-1/2_in_eV": 0}, "notes_on_the_results": {"notes": ["Band gap in PBEsol-1/2, by VASP, on the structure that r²SCAN gave: 2.68 eV, direct, at Γ.", "In plain PBEsol, the valence top's projection on the atoms' orbitals is 62% Se p and 37% Ag d. Half an electron was taken from each of Se 4p and Ag 4d.", "The radii were scanned on a coarser k-mesh, where plain PBEsol gives a gap of 1.10 eV. With Se 4p's potential cut off at 1.68, 1.97 and 2.30 Å, the gap is 2.49, 2.68 and 2.50 eV, against 1.47 without it, so 1.97 Å was taken. With Ag 4d's potential cut off at 1.04, 1.22 and 1.43 Å, the gap is 2.62, 2.68 and 2.62 eV, against 1.95 without it, so 1.22 Å was taken.", "With the correction, the projection is 61% Se p and 38% Ag d at the valence top, and 50% Se s, 29% Al s and 17% Ag s at the conduction bottom. Only 45% of the bottom projects on the atoms' orbitals, so much of it lies outside their spheres, which those shares don't show.", "Band gap in r²SCAN itself, by our DFT code in the ground state: 1.79 eV, direct, at Γ."]}, "run_times": {"this_calculation": ["VASP, PBEsol-1/2 ground state and band-edge search, with the coarser runs that choose the correction (8 atoms, 75 k-points): 2.3 min on 16 vCPUs (Intel Xeon)."]}}